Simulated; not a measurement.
{"material": "amorphous Ti₄₆Ge₃₃Ta₂₁ oxide", "family": "optical oxide films and glasses", "design": {"base": "Ti", "second": "Ge", "second_percent": 33, "third": "Ta", "third_percent": 21, "fourth": null, "fourth_percent": 0}, "nominal_atomic_percent": {"Ge": 10.63, "O": 67.79, "Ta": 6.76, "Ti": 14.81}, "method": "One cell of this glass, which learned potentials quenched from the melt and DFT then relaxed. One cell's values scatter about the glass's. Springs kept the hot anions from pairing. So fast a quench leaves more disorder than a real glass has, and the composition may really crystallise or unmix. VASP then calculated the cells in r²SCAN+rVV10 at one k-point, without spin. A cell counts as relaxed if no force is over 0.15 eV/Å. A learned potential proposes how the ions follow a strain or a field, and directions in which it slides are pinned. That can leave one cell's modulus a fifth too high. The moduli are Voigt's averages, an upper bound. Neighbours are counted within 1.32 times the cation's usual distance to its three nearest anions, and their means are over the cations. The mean bond length averages each kind of bond's median. The formation energy is from the elements' crystals and molecules, whose runs had their own cutoff and k-meshes, with no correction. The electrons' responses are plain r²SCAN's. The spectrum is of independent electrons on a finer mesh, with the empty bands raised by HSE06's shift. Tauc's line is fitted where α is 30,000 to 200,000 per cm, and no gap is given where it ends well below the cells' lowest transitions. The index is at 633 nm, from ε∞ in a finite field, with that spectrum's dispersion.", "check_against_measurements": {"summary": "Against measurements on dense films and bulk glasses of oxides and oxynitrides, this method's mean error, and its root-mean-square error in a change, were: density 1% low and 5% (45 cases); Young's modulus 18% low and 21% (29 cases); index 1% high and 3% (34 cases); dielectric constant κ 3% low and 37% (76 cases); Tauc gap 13% low and 23% (31 cases, and 1 with no value). Over amorphous materials of all sorts, they were 1% high and 2% for 50 bond lengths, and 1% high and 13% for 53 coordination numbers. No formation energy or thermal conductivity was compared.", "properties": {"density": {"bar": "met", "least_change_taken_as_resolved": "12%"}, "Young's modulus": {"bar": "missed, with an error in a change of 21% (23% among films), against a bar of 11% and 64% for predicting no change", "least_change_taken_as_resolved": "26%"}, "refractive index": {"bar": "missed, with an error in a change of 4.1% among films, against a bar of 3.5% and 19% for predicting no change", "least_change_taken_as_resolved": "7%"}, "dielectric constant κ": {"bar": "missed, with an error in a change of 37% (45% among films), against a bar of 15% and 90% for predicting no change", "least_change_taken_as_resolved": "57%"}, "Tauc gap": {"bar": "missed, with an error in a change of 23%, against a bar of 9% and 39% for predicting no change", "least_change_taken_as_resolved": "26%"}, "mean bond length": {"bar": "missed, with an error in a change of 2.7% among films, against a bar of 2% and 22% for predicting no change", "least_change_taken_as_resolved": "4%"}, "mean coordination number": {"bar": "missed, with an error in a change of 13% (15% among films), against a bar of 10% and 69% for predicting no change", "least_change_taken_as_resolved": "17%"}}}, "atoms_in_the_cell": {"Ge": 11, "O": 67, "Ta": 6, "Ti": 15}, "density_g_per_cm3": 4.472, "youngs_modulus_gpa": 70.28, "mean_coordination": 4.938, "mean_bond_length_angstrom": 1.869, "formation_energy_ev_per_atom": -2.688, "static_dielectric_constant": 13.862, "refractive_index": 2.008, "tauc_gap_ev": 4.449, "bulk_modulus_gpa": 49.631, "shear_modulus_gpa": 27.801, "electronic_dielectric_constant": 3.864, "hse06_gap_between_levels_at_gamma_ev": 4.229, "failures": [], "structure_from_the_learned_potential": {"cubic_cell_side_angstrom": 11.104, "positions_angstrom": {"Ge": [[9.758, 0.013, 9.445], [6.311, 4.972, 8.188], [0.785, 9.137, 8.073], [1.693, 0.666, 9.903], [0.588, 6.632, 5.451], [4.395, 3.833, 6.11], [2.007, 5.181, 0.188], [1.965, 2.482, 7.437], [3.691, 10.867, 0.812], [6.24, 10.322, 6.568], [0.612, 6.383, 8.773]], "O": [[9.403, 9.825, 3.674], [2.545, 1.844, 8.969], [5.601, 3.583, 7.372], [2.87, 10.605, 10.391], [10.409, 3.103, 1.842], [10.574, 9.335, 7.01], [3.644, 0.097, 4.077], [10.536, 5.328, 5.242], [9.36, 1.48, 8.631], [0.428, 10.782, 9.004], [6.179, 8.782, 7.492], [8.901, 9.661, 8.974], [7.64, 7.073, 9.73], [7.919, 0.003, 2.189], [6.621, 9.145, 10.571], [4.495, 10.45, 6.639], [4.625, 5.311, 5.26], [3.386, 9.476, 1.785], [5.384, 5.731, 9.445], [8.195, 4.994, 0.671], [5.775, 7.05, 0.867], [8.443, 8.719, 1.5], [0.944, 6.999, 7.159], [0.378, 3.085, 7.835], [2.992, 8.861, 4.85], [11.095, 0.595, 2.411], [9.774, 6.36, 2.714], [1.002, 10.504, 4.952], [2.083, 6.169, 4.773], [0.997, 6.302, 1.048], [5.799, 9.7, 2.94], [2.014, 2.605, 3.303], [4.669, 2.733, 4.77], [7.532, 7.437, 3.771], [9.63, 0.436, 5.747], [8.609, 7.11, 5.945], [7.019, 0.557, 7.327], [6.448, 6.173, 6.944], [5.31, 7.965, 5.007], [5.367, 1.948, 2.553], [3.963, 7.148, 3.09], [2.356, 9.623, 7.501], [1.658, 3.552, 0.595], [3.688, 7.219, 7.054], [0.052, 9.012, 1.666], [7.833, 4.487, 8.908], [10.902, 7.986, 4.71], [2.833, 3.878, 6.886], [5.347, 0.251, 0.511], [7.79, 4.624, 4.357], [10.209, 5.508, 8.698], [2.261, 1.217, 6.302], [1.838, 5.436, 9.557], [4.283, 8.319, 9.495], [2.925, 1.147, 1.6], [9.47, 10.601, 0.026], [7.759, 1.96, 0.03], [7.664, 2.794, 2.332], [5.621, 4.646, 2.756], [9.739, 7.152, 10.924], [0.66, 8.043, 9.429], [9.758, 3.695, 10.327], [7.294, 1.989, 4.879], [7.271, 9.693, 5.268], [3.633, 5.375, 0.704], [0.609, 1.241, 11.089], [8.924, 3.267, 6.847]], "Ta": [[7.568, 9.215, 3.225], [8.968, 6.046, 4.417], [6.749, 1.191, 1.396], [8.372, 8.737, 10.606], [8.322, 1.559, 6.326], [0.961, 2.191, 1.731]], "Ti": [[5.732, 7.389, 10.207], [10.022, 10.403, 1.929], [3.726, 6.871, 5.214], [8.794, 5.562, 10.165], [6.825, 7.625, 6.005], [4.777, 5.993, 1.926], [2.696, 10.651, 5.623], [6.544, 3.356, 3.673], [8.869, 3.318, 0.85], [4.116, 9.006, 3.39], [10.658, 7.279, 1.445], [10.532, 9.823, 5.246], [9.833, 3.425, 8.432], [4.121, 8.742, 7.787], [3.66, 1.769, 3.387]]}}, "structure_relaxed_by_dft": {"cubic_cell_side_angstrom": 11.092, "positions_angstrom": {"Ge": [[9.722, 0.033, 9.438], [6.298, 4.959, 8.181], [0.77, 9.136, 8.067], [1.677, 0.691, 9.883], [0.582, 6.627, 5.445], [4.396, 3.844, 6.077], [1.999, 5.178, 0.179], [1.963, 2.508, 7.411], [3.709, 10.849, 0.776], [6.242, 10.311, 6.578], [0.601, 6.382, 8.761]], "O": [[9.404, 9.829, 3.669], [2.529, 1.879, 8.954], [5.602, 3.569, 7.343], [2.853, 10.6, 10.357], [10.42, 3.114, 1.847], [10.524, 9.32, 7.016], [3.652, 0.05, 4.079], [10.508, 5.323, 5.258], [9.337, 1.498, 8.598], [0.41, 10.787, 8.99], [6.189, 8.77, 7.499], [8.841, 9.672, 8.973], [7.603, 7.061, 9.729], [7.923, 11.065, 2.173], [6.593, 9.118, 10.621], [4.493, 10.434, 6.644], [4.655, 5.32, 5.22], [3.437, 9.449, 1.757], [5.372, 5.703, 9.455], [8.185, 4.981, 0.672], [5.851, 7.01, 0.925], [8.492, 8.688, 1.516], [0.939, 7.016, 7.152], [0.365, 3.105, 7.781], [2.971, 8.837, 4.851], [0.021, 0.586, 2.417], [9.742, 6.315, 2.719], [0.991, 10.498, 4.994], [2.083, 6.141, 4.777], [0.918, 6.249, 1.021], [5.804, 9.723, 2.925], [2.024, 2.574, 3.34], [4.669, 2.723, 4.751], [7.523, 7.43, 3.781], [9.621, 0.452, 5.742], [8.604, 7.127, 5.941], [7.014, 0.563, 7.339], [6.435, 6.163, 6.938], [5.3, 8.008, 5.01], [5.379, 1.88, 2.564], [3.969, 7.16, 3.107], [2.35, 9.618, 7.487], [1.763, 3.549, 0.659], [3.695, 7.208, 7.044], [0.081, 8.977, 1.69], [7.821, 4.476, 8.906], [10.911, 7.994, 4.692], [2.834, 3.907, 6.856], [5.355, 0.27, 0.447], [7.718, 4.618, 4.353], [10.173, 5.521, 8.663], [2.299, 1.232, 6.29], [1.803, 5.386, 9.532], [4.289, 8.3, 9.504], [2.931, 1.121, 1.605], [9.485, 10.569, 0.033], [7.825, 1.92, 0.014], [7.645, 2.78, 2.299], [5.548, 4.581, 2.708], [9.714, 7.148, 10.898], [0.662, 8.04, 9.433], [9.766, 3.713, 10.314], [7.283, 1.98, 4.868], [7.284, 9.706, 5.263], [3.612, 5.539, 0.656], [0.602, 1.288, 11.075], [8.895, 3.299, 6.821]], "Ta": [[7.567, 9.223, 3.238], [8.928, 6.02, 4.417], [6.767, 1.172, 1.367], [8.355, 8.725, 10.604], [8.314, 1.569, 6.329], [0.98, 2.186, 1.752]], "Ti": [[5.715, 7.348, 10.245], [10.046, 10.37, 1.926], [3.718, 6.869, 5.195], [8.784, 5.558, 10.154], [6.821, 7.618, 6.003], [4.77, 5.999, 1.938], [2.69, 10.629, 5.641], [6.507, 3.325, 3.656], [8.886, 3.311, 0.841], [4.123, 9.03, 3.402], [10.607, 7.266, 1.455], [10.506, 9.807, 5.254], [9.81, 3.452, 8.396], [4.115, 8.727, 7.795], [3.66, 1.728, 3.383]]}}, "run_times": ["melt and quench on the learned potential PET-MAD-S 1.6 (with VASP's single points, to correct its pressure), 6 runs (99 to 103 atoms): 8,231 to 14,584 s each on 4 vCPUs (AMD EPYC).", "r²SCAN+rVV10 relaxation in VASP, 6 runs (99 to 103 atoms): 879 to 3,944 s each on 16 vCPUs (AMD EPYC, Intel Xeon).", "r²SCAN response to a field in VASP, 4 runs (99 to 103 atoms): 1,158 to 2,937 s each on 16 vCPUs (AMD EPYC, Intel Xeon).", "r²SCAN response to a field in VASP (again, by damped steps, as the Born charges had missed their sum rule) (99 atoms): 3,376 s on 16 vCPUs (AMD EPYC).", "r²SCAN+rVV10 force constants in VASP, 4 runs (99 to 103 atoms): 1,302 to 1,564 s each on 16 vCPUs (AMD EPYC, Intel Xeon).", "r²SCAN+rVV10 elastic constants in VASP, 6 runs (99 to 103 atoms): 1,672 to 2,894 s each on 16 vCPUs (AMD EPYC, Intel Xeon).", "HSE06 levels in VASP, 4 runs (99 to 103 atoms): 210 to 535 s each on 16 vCPUs (AMD EPYC, Intel Xeon).", "r²SCAN optical spectrum in VASP, 4 runs (99 to 103 atoms): 688 to 1,228 s each on 16 vCPUs (AMD EPYC, Intel Xeon)."]}